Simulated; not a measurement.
{"subject": "ZnTe with Cl on 6.25% of the Te sites (1.1×10²¹ cm⁻³)", "series": ["Dopants on 6.25% of the Te sites of ZnTe (1.1×10²¹ cm⁻³)", "Cl on Te in ZnTe"], "host": {"name": "ZnTe", "space_group": "F-43m", "conventional_vectors_ang": {"a": [6.081, 0.0, 0.0], "b": [0.0, 6.081, 0.0], "c": [0.0, 0.0, 6.081]}, "about": "Its lattice was relaxed beforehand in our DFT code, with r²SCAN+rVV10.", "conduction_edge_at": "Γ", "valence_edge_at": "Γ"}, "cell": {"about": "One neutral dopant in a periodic cell with the undoped lattice, so the dopants form an ordered array, all of them substitutional, with no pairs, clusters or compensating defects. It doesn't show whether so much can be dissolved, or how much of it would be active in a real sample. In particular, one neutral dopant can't form a negative DX centre by taking another's electron.", "formula": "Zn16Te15Cl", "nearest_dopants_apart_ang": 10.5, "vectors_ang": [[-6.081, 6.081, 6.081], [6.081, -6.081, 6.081], [6.081, 6.081, -6.081]]}, "structure": {"method": "r²SCAN in VASP 6.6.1 (our patched build), on a k-mesh of 3×3×3, through Γ, with our own optimiser. PBEsol first relaxed 6 starts with no symmetry in a cell of 64 atoms: the dopant on its site, with its neighbours moved out or in, with a bond broken in either of two ways, and shaken. r²SCAN then relaxed the lowest few there, each with the symmetry that it nearly had, and the best once more with no symmetry and a bond stretched. The lowest, and up to three others that might be lower at this concentration, were then relaxed in this cell. A form with less symmetry is taken only if it's lower by about 0.03 eV. In r²SCAN, a dopant whose valence differs from the replaced atom's began with a moment, and unless one is given lost it, or was lower without it. A hybrid's own relaxation, which wasn't run, might trap a carrier that this leaves free.", "site": "Te site, beside 4 Zn", "point_group": "-43m", "keeps_the_site's_symmetry": true, "dopant's_move_ang": 0.0, "bonds_ang": ["Zn 2.624", "Zn 2.624", "Zn 2.624", "Zn 2.624"], "the_replaced_atom's_bonds_ang": ["Zn 2.633", "Zn 2.633", "Zn 2.633", "Zn 2.633"], "atoms_near_the_dopant_ang": ["Cl 0.000 0.000 0.000", "Zn -1.515 1.515 1.515", "Zn -1.515 -1.515 -1.515", "Zn 1.515 -1.515 1.515", "Zn 1.515 1.515 -1.515"]}, "lattice_strain": {"method": "r²SCAN in VASP 6.6.1 (our patched build): the doped cell's stress, less the undoped cell's and corrected for the plane waves' cutoff and the forces left on its atoms, over the host's stiffness. This is the strain that would free the cell, to first order, averaged over the dopant's orientations. It includes the free carriers' own effect. The bands below are at the undoped lattice, and the gap's further change is the undoped host's under this strain, in r²SCAN.", "known_error": "Against measured lattices, for 17 dopants in Si, Ge, diamond, GaAs, GaSb and two oxides, the median error in the strain over the dopants' density was 0.25 Å³, or 9%, with every sign right, which passed our check. In those oxides, Nb's in SrTiO₃ was 1% too large, and Sn's in In₂O₃ 37% too small. It has no layered host. ", "mean_linear_strain_percent": -0.043, "linear_strain_over_the_dopants'_density_ang3": -0.38, "gap's_further_change_eV": 0.007}, "bands": {"method": "Each method is a self-consistent run in VASP 6.6.1 (our patched build) on the structure above, with a Gaussian smearing of 0.08 eV and no spin–orbit coupling. Our own script unfolds its orbitals by projecting them on the host's Bloch states. A doped cell's band edge is where most of the weight of the host's edge state has gone, so the dopant's own states may lie in the gap beyond it. Where the dopant splits degenerate states, an edge or valley is the mean of those that fold onto one k-point of the cell. Changes are from the same cell with no dopant, and an edge's own shift is against the mean potential at the cores of the host's atoms beyond the dopant's neighbours. A share on an atom is that of the weight within all the atoms' spheres. Carriers count as free where over half of their orbital (or 35%, if that gives a whole number of them) lies on the host's few states nearest the edge, or nearly all on its nearest dozen, and the edge itself holds some. Two filled orbitals that share one such state evenly count as one. The plane waves reach 430 eV, with the PAW files Cl_GW, Te_GW and Zn_GW. The undoped host's Fermi surface for that many carriers comes from fine k-meshes of its primitive cell, in the same method, at 0 K, and gives the rigid bands' values. The unfolded band's shift and slope at 4 pairs of k-points then give the values with the dopant, and those with the same carriers in a uniform background in its place. Those points lie away from the array's Bragg planes, on HSE06's surface for the nearest of 0.5, 1, 2 or 3 carriers in the cell. An ordered array also slows an orbital just by mixing in the host's states that it folds nearby, as a random alloy wouldn't. So the slope is divided by that which the same mixture of up to 14 of the nearest would have in the rigid bands. The Fermi level and the edges keep the array's repulsion between those states, except among nearly level ones, whose mean is taken. The optical mass is ne²/ε₀ωp², with ωp unscreened, so a measured plasma edge lies lower by about √ε∞. It has no enhancement by phonons. None of these functionals has the carriers' dynamical screening, which narrows a real doped crystal's gap, and only the hybrid has part of their exchange. The absorption edge is the lowest vertical transition that the carriers don't block, whether or not it's allowed, with no excitons or band tails. The band that holds no carriers is taken to shift as its edge does. The array folds host states near the conduction edge onto each other, and the dopant's self-consistent potential mixes them. The scattering potential is the root-mean-square matrix element between those that first become nearly level, about 0.39 eV from the edge and 1.03 Å⁻¹ apart, times the cell's volume. Where a second band is nearly level at the same wavevector, the mean includes the element with it too, which may be zero by symmetry. In the Born approximation the rate of scattering between them goes as its square. It isn't a mobility, and says nothing of scattering between other states. It's left out where the dopant mixes them strongly with further levels.", "known_error": "The masses missed our check against measured plasma energies: for 10 pairs of host and dopant, HSE06's median error was 32%, and the meta-GGAs' 19 to 34%. In HSE06, Mo in In₂O₃ got no mass, and counts as a miss. P in Ge was within 1%, Sn in In₂O₃ about 10% too light, C in GaAs 45% too heavy, and Nb in SrTiO₃ 65% too light. Two labs' masses for Al in ZnO themselves differ by a factor of 1.8. The rise of the absorption edge, or of the Fermi level over the valence edge, missed our check: for 10 donors in oxides and GaN, HSE06's was always above the measured one, by a median of 0.24 eV, or 82%, and the meta-GGAs' by 0.23 to 0.29 eV. It had the right order in 39 of the 41 pairs of one lab's samples that differ by over 0.05 eV. The gap's narrowing by carriers missed our check: for Si in β-Ga₂O₃ and Zn in GaAs, HSE06 gave only about 12% of that inferred from measurements, and the meta-GGAs about 5%. In our tests on F in ZnO and Al in Si, a cutoff of 620 eV with finer grids moved the meta-GGAs' change of gap, Fermi level and mass by at most 1%. For Al in 54 atoms of Si, a finer k-mesh moved HSE06's by 3%, 1% and under 1%. The array's shape matters. For 147 dopants in two shapes of cell, scaled to one concentration, r²SCAN's change of gap differed by a median of 0.012 eV (28% of it), and for one in ten by over 0.04 eV, or more than its own size. Between two shapes of cell, for 120 donors and acceptors in r²SCAN, the dopant's effect on the Fermi level differed by a median of 0.006 eV (2% of its depth), and for one in ten by over 0.04 eV (9%). Its effect on the mass differed by under 4% of the mass for nine in ten.", "HSE06, a screened hybrid": {"k_mesh": "2×2×2, shifted off Γ", "spin": "It was run without spin.", "outcome": "Each dopant gives 1 free electron to the host's conduction band, or 1.1×10²¹ cm⁻³.", "undoped_gap_eV": 2.283, "gap_change_eV": -0.301, "conduction_edge": {"shift_eV": -0.442, "weight_kept_percent": 82, "on_the_dopant_percent": 4.3, "split_between": [{"shift_eV": -0.442, "weight_percent": 82}, {"shift_eV": 0.615, "weight_percent": 11}]}, "valence_edge": {"shift_eV": -0.141, "weight_kept_percent": 91, "on_the_dopant_percent": 0.9}, "next_valleys": [{"band": "conduction", "at": "L", "from_the_edge_when_undoped_eV": 0.398, "change_eV": 0.329}], "free_electrons": {"undoped_in_a_uniform_background": {"gap_change_eV": -0.024, "fermi_level_above_the_conduction_edge_eV": 0.724, "absorption_edge's_rise_eV": 0.759, "optical_mass_in_electron_masses": 0.273, "unscreened_plasma_energy_eV": 2.37}, "undoped_with_rigid_bands": {"fermi_level_above_the_conduction_edge_eV": 0.731, "absorption_edge's_rise_eV": 0.79, "optical_mass_in_electron_masses": 0.275, "unscreened_plasma_energy_eV": 2.36, "states_at_the_fermi_level_per_eV_cm3": 7.1e+21}}, "scattering_potential_for_electrons_eV_ang3": 120.0, "notes": ["We couldn't follow the unfolded band at the sampled k-points, where the dopant mixes strongly with it or another band crosses it, so it's given no Fermi level or mass."]}, "r²SCAN, a meta-GGA": {"k_mesh": "6×6×6, shifted off Γ", "spin": "It was run without spin.", "outcome": "Each dopant gives 1 free electron to the host's conduction band, or 1.1×10²¹ cm⁻³.", "undoped_gap_eV": 1.86, "gap_change_eV": -0.255, "conduction_edge": {"shift_eV": -0.398, "weight_kept_percent": 83, "on_the_dopant_percent": 3.9, "split_between": [{"shift_eV": -0.398, "weight_percent": 83}, {"shift_eV": 0.635, "weight_percent": 11}]}, "valence_edge": {"shift_eV": -0.143, "weight_kept_percent": 91, "on_the_dopant_percent": 0.9}, "next_valleys": [{"band": "conduction", "at": "L", "from_the_edge_when_undoped_eV": 0.355, "change_eV": 0.284}], "free_electrons": {"undoped_in_a_uniform_background": {"gap_change_eV": -0.015, "fermi_level_above_the_conduction_edge_eV": 0.689, "absorption_edge's_rise_eV": 0.73, "optical_mass_in_electron_masses": 0.28, "unscreened_plasma_energy_eV": 2.34}, "undoped_with_rigid_bands": {"fermi_level_above_the_conduction_edge_eV": 0.693, "absorption_edge's_rise_eV": 0.748, "optical_mass_in_electron_masses": 0.282, "unscreened_plasma_energy_eV": 2.33, "states_at_the_fermi_level_per_eV_cm3": 7.2e+21}, "rigid_bands'_change_with_spin_orbit_coupling": {"fermi_level's_depth_eV": -0.004, "optical_mass_percent": 1}}, "scattering_potential_for_electrons_eV_ang3": 110.0, "notes": ["We couldn't follow the unfolded band at the sampled k-points, where the dopant mixes strongly with it or another band crosses it, so it's given no Fermi level or mass."]}, "TASK, a meta-GGA made for band gaps": {"k_mesh": "6×6×6, shifted off Γ", "spin": "It was run without spin.", "outcome": "Each dopant gives 1 free electron to the host's conduction band, or 1.1×10²¹ cm⁻³.", "undoped_gap_eV": 2.618, "gap_change_eV": -0.258, "conduction_edge": {"shift_eV": -0.402, "weight_kept_percent": 83, "on_the_dopant_percent": 4.1, "split_between": [{"shift_eV": -0.402, "weight_percent": 83}, {"shift_eV": 0.752, "weight_percent": 11}]}, "valence_edge": {"shift_eV": -0.144, "weight_kept_percent": 91, "on_the_dopant_percent": 0.8}, "next_valleys": [{"band": "conduction", "at": "L", "from_the_edge_when_undoped_eV": 0.263, "change_eV": 0.283}], "free_electrons": {"undoped_in_a_uniform_background": {"gap_change_eV": -0.04, "fermi_level_above_the_conduction_edge_eV": 0.592, "absorption_edge's_rise_eV": 0.612, "optical_mass_in_electron_masses": 0.299, "unscreened_plasma_energy_eV": 2.26}, "undoped_with_rigid_bands": {"fermi_level_above_the_conduction_edge_eV": 0.592, "absorption_edge's_rise_eV": 0.652, "optical_mass_in_electron_masses": 0.302, "unscreened_plasma_energy_eV": 2.25}}, "scattering_potential_for_electrons_eV_ang3": 100.0, "notes": ["We couldn't follow the unfolded band at the sampled k-points, where the dopant mixes strongly with it or another band crosses it, so it's given no Fermi level or mass."]}, "LAK, a meta-GGA made for gaps and bonding": {"k_mesh": "6×6×6, shifted off Γ", "spin": "It was run without spin.", "outcome": "Each dopant gives 1 free electron to the host's conduction band, or 1.1×10²¹ cm⁻³.", "undoped_gap_eV": 2.134, "gap_change_eV": -0.3, "conduction_edge": {"shift_eV": -0.44, "weight_kept_percent": 79, "on_the_dopant_percent": 4.3, "split_between": [{"shift_eV": -0.44, "weight_percent": 79}, {"shift_eV": 0.486, "weight_percent": 14}]}, "valence_edge": {"shift_eV": -0.14, "weight_kept_percent": 91, "on_the_dopant_percent": 0.9}, "next_valleys": [{"band": "conduction", "at": "L", "from_the_edge_when_undoped_eV": 0.256, "change_eV": 0.324}], "free_electrons": {"undoped_in_a_uniform_background": {"gap_change_eV": -0.01, "fermi_level_above_the_conduction_edge_eV": 0.57, "absorption_edge's_rise_eV": 0.606, "optical_mass_in_electron_masses": 0.288, "unscreened_plasma_energy_eV": 2.31}, "undoped_with_rigid_bands": {"fermi_level_above_the_conduction_edge_eV": 0.572, "absorption_edge's_rise_eV": 0.617, "optical_mass_in_electron_masses": 0.288, "unscreened_plasma_energy_eV": 2.31, "states_at_the_fermi_level_per_eV_cm3": 8.3e+21}}, "scattering_potential_for_electrons_eV_ang3": 110.0, "notes": ["We couldn't follow the unfolded band at the sampled k-points, where the dopant mixes strongly with it or another band crosses it, so it's given no Fermi level or mass."]}}, "run_times": ["PBEsol relaxation of a doped cell in VASP, 6 runs (64 atoms): 335 to 800 s each on 16 vCPUs (AMD EPYC, Intel Xeon).", "r²SCAN relaxation of a doped cell in VASP, 3 runs (64 atoms): 2,228 to 6,524 s each on 32 vCPUs (AMD EPYC, Intel Xeon).", "r²SCAN relaxation of a doped cell in VASP (32 atoms): 744 s on 16 vCPUs (AMD EPYC).", "r²SCAN bands of the doped cell in VASP (32 atoms): 437 s on 32 vCPUs (AMD EPYC).", "r²SCAN stress of the doped cell in VASP (32 atoms): 767 s on 16 vCPUs (AMD EPYC).", "r²SCAN stress of the undoped cell in VASP (32 atoms): 953 s on 16 vCPUs (AMD EPYC).", "r²SCAN bands of the undoped cell in VASP (32 atoms): 314 s on 32 vCPUs (AMD EPYC).", "r²SCAN bands of the undoped cell with carriers in a uniform background in VASP (32 atoms): 436 s on 32 vCPUs (AMD EPYC).", "TASK bands of the doped cell in VASP (32 atoms): 482 s on 32 vCPUs (AMD EPYC).", "TASK bands of the undoped cell in VASP (32 atoms): 491 s on 32 vCPUs (AMD EPYC).", "TASK bands of the undoped cell with carriers in a uniform background in VASP (32 atoms): 398 s on 32 vCPUs (Intel Xeon).", "LAK bands of the doped cell in VASP (32 atoms): 475 s on 32 vCPUs (AMD EPYC).", "LAK bands of the undoped cell in VASP (32 atoms): 582 s on 32 vCPUs (AMD EPYC).", "LAK bands of the undoped cell with carriers in a uniform background in VASP (32 atoms): 332 s on 32 vCPUs (Intel Xeon).", "HSE06 bands of the doped cell in VASP (32 atoms): 1,865 s on 32 vCPUs (Intel Xeon).", "HSE06 bands of the undoped cell in VASP (32 atoms): 1,168 s on 32 vCPUs (AMD EPYC).", "HSE06 bands of the undoped cell with carriers in a uniform background in VASP (32 atoms): 1,867 s on 32 vCPUs (Intel Xeon)."]}